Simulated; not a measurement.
{"formula": "Fe2RuBr8", "space_group": "C2/m", "property": "Bader charges", "method": {"name": "r²SCAN+U+rVV10 (U = 2.5 eV on Fe), with Bader's analysis of the density", "program": "our DFT code", "known_error": "In our tests on over 100 crystals, our DFT code's and VASP's mean charges of an element differed by 0.01 e in the median, and by about 0.3 e at most, in perchlorates, where our DFT code's match a calculation with all the electrons."}, "notes": ["Sites are numbered by element in the order of the structure's list, and are given only where an element's atoms differ by 0.05 e or more.", "A Bader charge is not an oxidation state: in a salt it's usually smaller, and in an alloy it also counts how the atoms share the space.", "Our own script averages the atoms' charges, and gives any maximum of the density on a bond between two like atoms of a non-metal or metalloid to those atoms.", "The remaining notes are on the crystal's structure and ground state.", "r²SCAN+U+rVV10 can choose the wrong magnetic order, or give one to a crystal that really has none."], "caution": "The crystal's structure or ground state is in some doubt; see the notes after the results.", "values": {"mean_charges_e": {"Fe": 1.35, "Ru": 0.78, "Br": -0.44}, "charges_of_unlike_sites_e": {"Br1": -0.43, "Br2": -0.49, "Br3": -0.41}, "mean_basin_volumes_Å3": {"Fe": 12.4, "Ru": 15.2, "Br": 34.2}}, "structure": {"cell": {"a": 13.156, "b": 7.785, "c": 6.119, "beta": 90.88}, "sites": [["Fe", "4i", 0.162, 0, 0.6175], ["Ru", "2a", 0, 0, 0], ["Br", "4i", 0.1629, 0, 0.2237], ["Br", "4i", 0.333, 0, 0.706], ["Br", "8j", 0.0734, 0.2387, 0.7682]], "relaxed_in": "r²SCAN+U+rVV10 (U = 2.5 eV on Fe)", "starting_structure": "a calculated one from the Alexandria database"}, "ground_state": {"method": "r²SCAN+U+rVV10", "program": "our DFT code", "energy_above_hull_meV_per_atom": 90, "magnetic_order": "antiferromagnetic"}, "notes_on_the_results": {"notes": ["The remaining notes are on the crystal's structure and ground state.", "The crystal's relaxation moved far from the starting structure.", "The crystal has moments on Ru, which has no U, and in our tests on such compounds the gap in r²SCAN+U+rVV10 was typically a third of HSE06's.", "The ground state leaves out spin–orbit coupling, which is strong on Ru, and can change or remove the moments, and with them the order and any gap."]}, "run_times": {"this_property": ["Our DFT code, r²SCAN+U+rVV10 single point with Bader charges (22 atoms, 72 k-points, spin-polarised): 99 s on 16 vCPUs (AMD EPYC)."]}}